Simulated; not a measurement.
{"formula": "ZnZrNb2O8", "space_group": "P2", "property": "point defect", "of": {"defect": "Zr vacancy"}, "method": {"name": "HSE06 supercell at one k-point, with the atoms held where r²SCAN left them after a search in PBEsol, and corrected for its size", "program": "VASP 6.6.1, with our DFT code for the band gap and the permittivities, and pydefect 0.10.1 for the correction"}, "notes": ["Charges from +4 to −4 were calculated, in a supercell of 96 atoms whose images lie 11.2 Å apart. There, at one mean-value k-point, away from Γ, VASP relaxed 69 defect structures with PBEsol, and then, with r²SCAN, the best at each charge that the defect held. A relaxation stops, often at its first step in the second functional, once it is predicted to gain under 4 meV more in the first or 8 meV in the second, and that gain is counted. One that runs out of steps may have up to 50 meV left. The size correction (after Kumagai and Oba) uses a static permittivity of 22 to 45 by axis.", "At a charge of −2 or above, the vacancy's holes can bond the anions around it in many ways. So further starting structures brought those anions together, or moved one towards the empty site. The most promising new structures, if any, were also relaxed in r²SCAN, and count where it finds them clearly lower. A still lower one isn't ruled out.", "Each charge's spin was chosen at a k-point that splits degenerate levels, and in PBEsol unless another came close there, so a higher one may be the true one. Only the nearest neighbours are listed, so longer bonds may be left out.", "In such a compound of Nb, HSE06's gap may be too wide as well as too narrow, and the levels' depths err with it.", "The remaining notes are on the crystal's structure and ground state.", "In a wide-gap oxide of Ti, V, Nb, Ta, Mo or W, the gap in r²SCAN is typically 0 to 15% below the measured edge of absorption, by our tests."], "caution": "Some of these results are doubtful; see the notes after them.", "structure": {"cell": {"a": 4.822, "b": 5.733, "c": 5.06, "beta": 91.12}, "sites": [["Zn", "1a", 0, 0, 0], ["Zr", "1b", 0, 0.3766, 0.5], ["Nb", "1c", 0.5, 0.5244, 0], ["Nb", "1d", 0.5, 0.8899, 0.5], ["O", "2e", 0.233, 0.0843, 0.3406], ["O", "2e", 0.2424, 0.3191, 0.838], ["O", "2e", 0.2771, 0.5901, 0.3168], ["O", "2e", 0.285, 0.8039, 0.8114]], "relaxed_in": "r²SCAN", "starting_structure": "a calculated one from the Materials Project"}, "values": {"host_band_gap_eV": 4.86, "stable_charges": null, "transition_levels": [{"charges": "+2/0", "above_valence_band_eV": 0.78, "below_conduction_band_eV": 4.08}, {"charges": "0/-4", "above_valence_band_eV": 1.79, "below_conduction_band_eV": 3.07}]}, "ground_state": {"method": "r²SCAN", "program": "our DFT code", "energy_above_hull_meV_per_atom": 17, "magnetic_order": "none"}, "notes_on_the_results": {"notes": ["VASP then ran HSE06 on eight of the defect's structures and on the perfect cell, with the atoms held. Those are the states that were stable in r²SCAN or might become so, and the hybrid hasn't tested any other charge. The valence-band top is the perfect cell's highest level, moved by r²SCAN's step from its k-point to the true top, and the gap of 4.9 eV is HSE06's by our DFT code.", "A hybrid can put a charge's structures and spins in another order than r²SCAN does, and tends to favour bonds between anions. So any other one that r²SCAN had relaxed was to be repeated too, if by r²SCAN's differences of energy it would come within 0.2 eV of being stable in HSE06, within 0.5 eV at a charge that HSE06 hadn't yet run, or within 0.8 eV where it has more such bonds than r²SCAN's choice. That added two runs, at a charge of +2 and 0. For the charge of +2, a state with one more such bond lies 0.09 eV below the first one that HSE06 ran, and takes its place. r²SCAN had put it 0.45 eV above its own choice. Three further states at a charge of +4 and +3 were left out, since r²SCAN holds their carriers only loosely. One of them is probably stable all the same.", "The level (+2/0) lies 0.78 eV above the valence-band top and 4.08 eV below the conduction-band bottom. It takes more than one electron at once, but a charge between may be stable, so a negative U isn't shown. (0/−4) lies 1.79 eV above the valence-band top and 3.07 eV below the conduction-band bottom. It takes more than one electron at once (negative U), and there the charge −1 lies 0.34 eV higher, −2 lies 0.52 eV higher and −3 lies 0.59 eV higher.", "At a charge of −4, its 6 nearest O (at first 2.05 to 2.18 Å away) move about 0.15 Å outwards. At a charge of 0, with two unpaired electrons and 93% of the atoms' spin on two O, one O atom nearby moves 1.6 Å towards the site, and then has 1 O at 1.23 Å. At a charge of +2, one O atom nearby moves 1.7 Å, and then has 2 O at 1.42 to 1.55 Å, while one other O atom moves 0.9 Å towards the site, and 4 atoms have between them formed 3 O–O bonds of 1.42 to 1.55 Å.", "At a charge of +1, HSE06 leaves a force of 2.6 eV/Å, net of any in the perfect cell, on an atom of a localised state that misses being stable by 0.01 eV, so that state might gain up to some tenths of an eV by relaxing.", "The study in r²SCAN has these doubts, which the hybrid hasn't tested. With the Fermi level at the valence-band top, Nb on Zr's site and a distant vacancy of Nb together cost 3.0 eV less, so there this vacancy may turn into such a pair.", "Separate calculations, on this crystal or similar ones, suggest that, at a charge of +2, +1, −3 or −4, the vacancy may have a lower structure than this search found, in which an atom of another element has left its own site for the empty one. So the values that this is estimated to change most aren't given, and others may be off by some tenths of an eV. The other values and notes are for the structures that were found, which may persist behind a barrier that wasn't calculated."], "on_the_method": {"known_error": "This sort of defect wasn't checked systematically, but donors' levels deeper than 0.1 eV were 0.3 eV from measured ones on average, and anion vacancies' 0.5 eV."}}, "run_times": {"this_property": ["Our DFT code, r²SCAN single point (12 atoms, 72 k-points): 16 s on 4 vCPUs (Intel Xeon Platinum 8259CL).", "Our DFT code, HSE06 single point with band energies (12 atoms, 40 k-points, bands at 6 k-points): 50 s on 16 vCPUs (AMD EPYC).", "Our DFT code, r²SCAN single point with band energies (12 atoms, 144 k-points, bands at 4 k-points): 14 s on 4 vCPUs (AMD EPYC).", "Our DFT code, r²SCAN DFPT Γ-point phonons, permittivity and Born charges with their ground state (12 atoms, 72 k-points, further k-points of its own for the field's response): 29 s on 16 vCPUs (AMD EPYC).", "pydefect, finite-size charge corrections, 79 runs: 2 to 5 s each on 4 vCPUs, summing to 3.0 min.", "Its runs, timed or not, include those on the perfect crystal, and the semilocal search for the defect's structures."]}}